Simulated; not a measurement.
{"material": "amorphous SiO₂/largely crystalline HfO₂ with an oxide layer of 75% P and 25% Pa", "family": "dipole layers between amorphous silica and largely crystalline hafnia", "design": {"dopant": "P", "codopant": "Pa", "share": 25}, "added_cations_1e14_per_cm2": {"P": 5.44, "Pa": 1.81}, "method": "Learned potentials made this structure. NEP89 quenched the two films, and PET-MAD relaxed them, and then, with every mass set to 25 u, melted the middle of the stack at 5000 K, held it at 3200 K for 4.5 ps, cooled it to 1400 K in 9 ps and then to 100 K, and relaxed it. r²SCAN at 500 eV (PAW, Γ point, dipole correction) then relaxed it for up to 12 steps, towards 0.12 eV/Å. Atoms tagged 0 stayed where the potentials put them, and those tagged 2 moved as one body. The undoped stacks' and crystalline oxides' values were calculated beforehand in the DFT code, with the same PAW files. A threshold shift is the vacuum step of a blank, which is the same stack with a layer of HfO₂, less this stack's. In trials with P alone, no chain of bonds joined the silica to the hafnia in 3 of 16 cells. The shift of such a cell is that of two separate faces with the oxide between them, and not of a bonded gate stack.", "check_against_measurements": "This method missed its check: for six elements, differences between mean shifts were 0.32 V off, where 0.25 was allowed and predicting no change gives 0.44. That supports a large change's direction, and not its size. The other quantities are unchecked. No measured shift was compared for P. No measured shift was compared for Pa.", "limits": "There is no silicon channel, gate metal or fixed charge, and the layer was put at the interface by hand. The potentials have no explicit long-range electrostatics. PET-MAD's energies favour large dipoles more than r²SCAN's do, so it probably exaggerates differences between layers. The slab's free faces can set its gap. The melt's height is fixed by an assumed volume for each oxide, which the added thickness mostly repeats.", "note": "This is one small glass. Its step scatters from glass to glass by 0.6 to 1.2 V, depending on the layer, so only the mean of many is a prediction. A state's shares are as the DFT code divides it among the atoms, and another division would give other shares.", "zero_of_the_shifts": "The blank only adds HfO₂ to HfO₂, which should shift nothing, yet its vacuum step lies 0.26 ± 0.05 V from that of the stack with no layer, for an unknown cause. So the zero of these shifts is unsure by about that much, and those from the blank were mostly more negative than the measured ones.", "threshold_shift_of_all_cells_V": {"mean": -0.594, "standard_error": 0.094, "cells": 126, "mean_from_the_stack_with_no_layer": -0.326}, "r2SCAN": {"vacuum_step_hafnia_less_silica_eV": -0.438, "slab_gap_eV": 3.301, "highest_filled_state_shares": {"Si": 0.0, "O": 0.95, "Hf": 0.05, "P": 0.0, "Pa": 0.0}, "lowest_empty_state_shares": {"Si": 0.0, "O": 0.13, "Hf": 0.02, "P": 0.0, "Pa": 0.84}, "threshold_shift_V": -1.474, "largest_force_left_eV_per_angstrom": 0.209, "dopants": {"P": {"effective_coordination_number": 3.92, "oxygen_bond_angstrom": 1.534, "share_of_its_oxygens_on_Si": 0.23, "share_of_its_oxygens_on_Hf": 0.5}, "Pa": {"effective_coordination_number": 5.29, "oxygen_bond_angstrom": 2.175, "share_of_its_oxygens_on_Si": 0.0, "share_of_its_oxygens_on_Hf": 0.69}}, "Si_O_Si_bridges": 45, "oxygens_on_one_Si": 6, "O_O_bonds": 0}, "structure_from_the_learned_potentials": {"cell_angstrom": [10.5, 10.5, 30.0], "elements": "Si Si O O O O Si Si O Si Si Si O O Si O O O O O Si Si Si O Si Si O O Si Si O Si O O O O O Si Si O O O O O O O O O O O Si O Si O O O Si O O O Si O O O O O O O O Si Si O O O O O O O O Hf Hf O Hf Hf O O Hf O O Hf Hf O O O Hf O O O O O O O Hf O O Hf Hf Hf Hf O O Hf Hf O O O Hf Hf O O O O O O Hf O O Hf Hf O O O O Hf O O Hf O O O Hf O Hf O O O P O P P O O O O O O P O O Pa O Pa O O O O O P O O P O", "tags": "0101000101110111110101010110000011101111000110111011010110100001100110101222221122222221122112121212111111122221122122211121221212122111112211111111111111111111111111111111", "positions_angstrom": [[0.085, 1.847, 6.141], [1.059, 8.314, 9.254], [5.733, 1.923, 8.804], [1.938, 1.298, 10.651], [9.48, 2.924, 5.51], [9.494, 8.159, 6.081], [8.336, 3.964, 6.137], [1.994, 10.401, 11.461], [6.788, 7.422, 5.852], [2.75, 2.688, 10.941], [6.938, 0.837, 9.465], [3.918, 1.218, 13.15], [6.843, 3.628, 5.562], [2.807, 7.055, 11.56], [4.357, 7.377, 11.145], [1.91, 8.667, 14.566], [5.314, 6.057, 11.212], [10.086, 9.645, 14.633], [8.656, 5.58, 6.033], [5.767, 8.6, 14.683], [0.212, 9.227, 6.432], [0.154, 4.258, 11.112], [4.4, 2.756, 8.409], [0.176, 0.726, 19.141], [8.275, 7.118, 6.513], [8.366, 8.213, 9.448], [1.78, 9.224, 10.399], [4.267, 8.167, 5.07], [3.259, 9.254, 5.82], [3.869, 7.798, 8.188], [1.657, 8.867, 5.709], [5.261, 3.991, 5.823], [7.262, 9.779, 12.884], [7.599, 7.325, 10.57], [5.066, 8.444, 12.145], [4.216, 2.88, 5.198], [3.943, 8.006, 16.35], [6.713, 0.748, 12.439], [6.9, 6.24, 11.549], [3.586, 3.248, 9.691], [1.594, 2.156, 5.592], [10.28, 0.24, 5.945], [2.362, 7.375, 8.616], [4.573, 7.972, 9.637], [3.386, 10.444, 12.295], [8.092, 7.309, 8.133], [7.614, 9.737, 9.228], [3.739, 2.512, 12.203], [8.33, 1.678, 9.364], [3.715, 9.208, 7.391], [8.133, 3.582, 12.48], [7.062, 7.007, 12.99], [5.203, 6.975, 5.749], [7.487, 4.718, 11.512], [8.313, 3.641, 7.718], [6.231, 0.644, 10.903], [6.338, 8.456, 13.155], [0.012, 2.103, 7.743], [9.997, 8.019, 9.833], [4.516, 6.73, 7.189], [3.172, 1.799, 5.869], [5.078, 5.465, 5.124], [3.427, 1.845, 7.48], [0.388, 5.854, 11.34], [10.018, 3.744, 9.713], [3.462, 0.288, 5.313], [4.916, 3.97, 7.436], [5.482, 1.054, 13.462], [7.712, 2.025, 12.411], [9.313, 2.744, 8.611], [1.412, 6.645, 12.342], [0.502, 9.185, 8.051], [7.687, 4.354, 19.167], [4.336, 4.256, 23.117], [1.86, 2.5, 24.875], [4.669, 6.006, 24.929], [9.918, 2.498, 24.93], [1.86, 6.003, 24.876], [5.686, 6.228, 20.721], [9.297, 5.943, 19.519], [3.226, 9.502, 23.402], [7.108, 9.504, 24.874], [5.814, 7.752, 24.504], [0.562, 4.248, 24.505], [4.336, 0.754, 23.118], [1.808, 7.753, 22.916], [0.561, 7.749, 24.503], [2.968, 8.26, 19.036], [9.04, 2.353, 15.157], [0.564, 0.749, 24.505], [8.477, 9.501, 23.402], [0.148, 7.352, 19.85], [2.572, 5.94, 21.172], [9.588, 0.75, 23.117], [1.79, 0.73, 20.765], [7.059, 7.749, 22.916], [2.791, 2.822, 16.521], [1.86, 9.501, 24.875], [8.325, 9.174, 21.367], [7.11, 6.004, 24.876], [0.64, 9.527, 20.999], [3.073, 9.554, 21.333], [6.664, 4.546, 20.92], [10.469, 4.346, 19.682], [5.826, 2.86, 20.232], [1.977, 7.884, 20.716], [1.853, 4.033, 20.756], [3.225, 6.005, 23.402], [5.811, 0.752, 24.504], [4.668, 9.502, 24.929], [7.106, 2.501, 24.874], [6.585, 2.893, 18.143], [7.702, 8.21, 17.19], [9.919, 5.999, 24.927], [1.808, 4.252, 22.919], [7.743, 10.085, 16.323], [8.475, 2.499, 23.403], [8.476, 6.0, 23.402], [4.666, 2.505, 24.93], [5.965, 1.037, 18.598], [3.041, 2.515, 21.307], [7.188, 3.713, 16.314], [9.586, 4.248, 23.118], [8.181, 2.603, 21.289], [3.226, 2.504, 23.402], [7.058, 0.751, 22.918], [8.646, 2.135, 17.827], [5.811, 4.253, 24.505], [9.522, 2.343, 19.748], [7.056, 4.253, 22.919], [8.038, 7.788, 19.254], [1.809, 0.754, 22.917], [9.587, 7.751, 23.115], [6.724, 7.951, 20.829], [1.825, 5.933, 13.711], [9.595, 9.154, 17.7], [6.634, 1.002, 20.728], [8.949, 6.242, 17.504], [4.337, 7.754, 23.115], [9.918, 9.499, 24.929], [9.597, 9.415, 19.781], [0.565, 2.384, 21.048], [2.468, 6.751, 15.4], [5.708, 9.681, 20.661], [4.813, 3.774, 17.631], [3.785, 0.459, 16.567], [8.301, 3.658, 15.317], [8.751, 7.328, 15.407], [2.714, 1.329, 16.012], [5.13, 7.433, 15.544], [5.975, 8.707, 18.131], [0.93, 10.292, 12.709], [6.272, 6.867, 16.356], [9.725, 3.665, 12.3], [2.596, 3.901, 18.813], [1.27, 0.936, 16.225], [0.693, 9.128, 13.76], [3.006, 0.746, 19.172], [0.553, 6.52, 16.151], [9.523, 0.5, 16.547], [1.653, 3.755, 11.332], [4.338, 9.834, 18.604], [0.408, 7.925, 12.778], [8.282, 5.95, 21.26], [8.289, 0.569, 19.811], [2.99, 1.47, 14.471], [7.678, 4.089, 13.965], [9.569, 6.274, 16.09], [2.952, 5.238, 16.724], [9.415, 4.779, 15.55], [3.315, 3.981, 17.487], [4.408, 6.457, 14.604]]}, "structure_after_r2SCAN": {"cell_angstrom": [10.5, 10.5, 30.0], "elements": "Si Si O O O O Si Si O Si Si Si O O Si O O O O O Si Si Si O Si Si O O Si Si O Si O O O O O Si Si O O O O O O O O O O O Si O Si O O O Si O O O Si O O O O O O O O Si Si O O O O O O O O Hf Hf O Hf Hf O O Hf O O Hf Hf O O O Hf O O O O O O O Hf O O Hf Hf Hf Hf O O Hf Hf O O O Hf Hf O O O O O O Hf O O Hf Hf O O O O Hf O O Hf O O O Hf O Hf O O O P O P P O O O O O O P O O Pa O Pa O O O O O P O O P O", "tags": "0101000101110111110101010110000011101111000110111011010110100001100110101222221122222221122112121212111111122221122122211121221212122111112211111111111111111111111111111111", "positions_angstrom": [[0.085, 1.847, 6.141], [1.073, 8.328, 9.269], [5.733, 1.923, 8.804], [1.984, 1.257, 10.733], [9.48, 2.924, 5.51], [9.494, 8.159, 6.081], [8.336, 3.964, 6.137], [2.072, 10.354, 11.535], [6.788, 7.422, 5.852], [2.798, 2.653, 10.977], [6.945, 0.838, 9.468], [4.021, 1.225, 13.181], [6.843, 3.628, 5.562], [2.895, 7.027, 11.565], [4.437, 7.351, 11.139], [2.042, 8.475, 14.591], [5.396, 6.038, 11.209], [10.198, 9.43, 14.711], [8.656, 5.58, 6.033], [5.809, 8.571, 14.668], [0.212, 9.227, 6.432], [0.211, 4.241, 11.098], [4.4, 2.756, 8.409], [0.114, 0.566, 18.678], [8.275, 7.118, 6.513], [8.38, 8.207, 9.456], [1.809, 9.215, 10.425], [4.267, 8.167, 5.07], [3.259, 9.254, 5.82], [3.869, 7.798, 8.188], [1.657, 8.867, 5.709], [5.261, 3.991, 5.823], [7.329, 9.775, 12.867], [7.649, 7.294, 10.574], [5.145, 8.438, 12.116], [4.216, 2.88, 5.198], [4.097, 7.831, 16.376], [6.804, 0.759, 12.451], [6.974, 6.226, 11.585], [3.6, 3.217, 9.702], [1.594, 2.156, 5.592], [10.28, 0.24, 5.945], [2.362, 7.375, 8.616], [4.599, 7.95, 9.623], [3.484, 10.438, 12.34], [8.092, 7.309, 8.133], [7.613, 9.727, 9.239], [3.803, 2.508, 12.225], [8.34, 1.666, 9.339], [3.715, 9.208, 7.391], [8.243, 3.567, 12.559], [7.138, 7.019, 13.004], [5.203, 6.975, 5.749], [7.562, 4.708, 11.624], [8.313, 3.641, 7.718], [6.28, 0.684, 10.924], [6.401, 8.46, 13.148], [0.012, 2.103, 7.743], [10.013, 8.023, 9.833], [4.516, 6.73, 7.189], [3.172, 1.799, 5.869], [5.078, 5.465, 5.124], [3.427, 1.845, 7.48], [0.485, 5.834, 11.287], [10.03, 3.727, 9.715], [3.462, 0.288, 5.313], [4.916, 3.97, 7.436], [5.589, 1.078, 13.476], [7.829, 2.011, 12.423], [9.313, 2.744, 8.611], [1.513, 6.565, 12.336], [0.502, 9.185, 8.051], [7.936, 4.102, 19.28], [4.534, 4.04, 23.235], [2.057, 2.284, 24.993], [4.866, 5.789, 25.047], [10.116, 2.282, 25.048], [2.058, 5.787, 24.994], [5.926, 5.97, 20.817], [9.486, 5.761, 19.629], [3.423, 9.286, 23.52], [7.306, 9.288, 24.992], [6.011, 7.535, 24.622], [0.76, 4.032, 24.623], [4.534, 0.537, 23.236], [2.006, 7.537, 23.034], [0.759, 7.533, 24.621], [3.229, 8.021, 19.159], [9.106, 2.124, 15.266], [0.762, 0.533, 24.623], [8.674, 9.285, 23.52], [0.337, 7.155, 19.988], [2.744, 5.728, 21.276], [9.786, 0.534, 23.235], [2.231, 0.53, 20.921], [7.256, 7.533, 23.034], [2.759, 2.584, 16.737], [2.057, 9.285, 24.993], [8.56, 8.934, 21.454], [7.308, 5.788, 24.994], [0.912, 9.466, 20.814], [3.303, 9.308, 21.479], [6.91, 4.293, 21.035], [10.671, 4.178, 19.854], [6.044, 2.624, 20.341], [2.188, 7.677, 20.785], [2.045, 3.845, 20.821], [3.423, 5.789, 23.52], [6.009, 0.536, 24.622], [4.865, 9.286, 25.047], [7.304, 2.285, 24.992], [6.733, 2.672, 18.233], [7.9, 7.963, 17.206], [10.117, 5.783, 25.045], [2.006, 4.036, 23.037], [7.938, 9.82, 16.404], [8.673, 2.283, 23.521], [8.674, 5.784, 23.52], [4.863, 2.289, 25.048], [6.16, 0.795, 18.72], [3.264, 2.338, 21.418], [7.33, 3.605, 16.415], [9.784, 4.032, 23.236], [8.411, 2.41, 21.386], [3.424, 2.288, 23.52], [7.256, 0.535, 23.036], [8.653, 1.957, 17.911], [6.008, 4.037, 24.624], [9.661, 2.194, 19.75], [7.254, 4.037, 23.037], [8.213, 7.546, 19.334], [2.006, 0.538, 23.035], [9.785, 7.535, 23.233], [6.945, 7.704, 20.946], [1.926, 5.804, 13.683], [9.754, 8.838, 17.751], [6.843, 0.745, 20.821], [9.178, 5.995, 17.598], [4.535, 7.538, 23.233], [10.116, 9.283, 25.047], [9.768, 9.189, 19.796], [0.829, 2.018, 20.845], [2.621, 6.56, 15.384], [5.927, 9.43, 20.69], [4.929, 3.452, 17.631], [3.946, 0.32, 16.586], [8.45, 3.468, 15.428], [8.976, 7.008, 15.445], [2.847, 1.171, 16.039], [5.263, 7.33, 15.491], [6.181, 8.468, 18.139], [1.058, 10.179, 12.814], [6.444, 6.754, 16.224], [9.824, 3.664, 12.317], [2.8, 3.849, 18.887], [1.442, 0.652, 16.09], [0.808, 8.977, 13.826], [3.242, 0.465, 19.222], [0.779, 6.26, 16.247], [9.714, 0.291, 16.725], [1.701, 3.728, 11.323], [4.567, 9.584, 18.548], [0.512, 7.823, 12.794], [8.494, 5.747, 21.378], [8.544, 0.374, 19.967], [3.188, 1.513, 14.546], [7.87, 3.994, 14.083], [9.795, 6.0, 16.185], [3.175, 4.998, 16.668], [9.658, 4.492, 15.69], [3.455, 3.781, 17.522], [4.544, 6.373, 14.53]]}, "run_times": ["melt and quench of 2 cells with the learned potential PET-MAD, 64 runs (172 atoms): 2,131 to 17,304 s each on 4 vCPUs (AMD EPYC, Intel Xeon).", "r²SCAN relaxation, 128 runs (172 atoms): 285 to 2,963 s each on 16 vCPUs (AMD EPYC, Intel Xeon).", "HSE06 single point, 4 runs (172 atoms): 396 to 627 s each on 16 vCPUs (AMD EPYC)."]}